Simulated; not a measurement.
{"formula": "ZrPdZn4", "space_group": "P6/mmm", "property": "optical response and colour of a metal", "method": {"name": "r²SCAN", "program": "dft", "known_error": "In our tests on 21 metals, its reflectance near 633 nm missed the measured one by 4 percentage points in the median, but by 19 to 28 in copper, TiN and AuAl₂, and in an earlier test by 38 in VN."}, "notes": ["The spectrum is that of independent particles, without local fields or spin–orbit coupling. The free electrons' damping isn't calculated, but taken as 0.1 eV. The transitions between bands are smeared by 0.1 eV, and their lifetimes, which would smooth peaks and dips, are left out.", "A reflectance is a flat surface's at normal incidence, and the colour is that of its mirror reflection in daylight. They and ε are means over polarisations. The film is free-standing and has that mean ε, and the sunlight is AM1.5G. The sphere is far smaller than the wavelength, and a value for a range is a mean over photon energy. The dip is the lowest clear local minimum from 390 to 750 nm, and its place is only rough.", "The lowest plasmon is taken as the first energy at which ε₁ rises through zero with an ε₂ under 2, or under 5 if that zero is sharp. The strongest peak of energy loss can lie far higher. Over 8 eV ε₁ often grazes zero, so the plasmon can be many eV wide, and another zero could have counted. Its energy hasn't been tested against measurement."], "structure": {"cell": {"a": 4.27, "c": 5.855}, "sites": [["Zr", "1a", 0, 0, 0], ["Pd", "1b", 0, 0, 0.5], ["Zn", "4h", "1/3", "2/3", 0.269]], "relaxed_in": "r²SCAN", "starting_structure": "a calculated one from the Alexandria database"}, "values": {"unscreened_plasma_energy_of_free_electrons_eV": 4.42, "least_unscreened_plasma_energy_over_polarisations_eV": 4.23, "polarisation_of_plasmon_and_onset": "along c", "lowest_plasmon_eV": 14.25, "interband_onset_eV": null, "reflectance_percent": {"450 nm": 46, "550 nm": 53, "633 nm": 51, "650 nm": 51}, "permittivity_at_633_nm": {"ε1": 0.36, "ε2": 15}, "dip_in_reflectance": {"wavelength_nm": 480, "reflectance_percent": 43}, "interband_ε2": {"0.5 eV": 64, "0.75 eV": 65, "1 eV": 38, "1.25 eV": 19, "1.5 eV": 14, "2 eV": 15, "3 eV": 14, "5 eV": 10}, "colour_CIELAB": {"L*": 77, "a*": -1, "b*": 6, "C*": 6}, "sunlight_absorbed_by_an_opaque_piece_percent": 42, "daylight_through_a_10_nm_film_percent": 32, "width_of_hyperbolic_range_eV": 0.0, "absorption_of_a_small_sphere_in_water_um2_per_um3": {"400 to 700 nm": 18, "700 to 1350 nm": 6.8}, "mean_interband_ε2_from_800_to_2500_nm": 40}, "ground_state": {"method": "r²SCAN", "program": "dft", "energy_above_hull_meV_per_atom": 26, "magnetic_order": "none"}, "notes_on_the_results": {"notes": ["The free electrons' plasma energy is 4.42 eV (4.2 across c and 4.8 along c). The plasmon is given for light polarised along c, where the crystal conducts best. That polarisation's ε₁ first rises through zero at 3.18 eV, but with an ε₂ of 6.0 that is too damped to count as a plasmon. The lowest zero that is sharp, or has little loss, is the plasmon at 14.25 eV.", "Up to 8 eV, the mean ε₂ of the transitions between bands has local peaks of 71 at 0.6 eV, 14 at 3.0 eV, 15 at 3.9 eV and 13 at 5.2 eV. For light polarised along c, the ε₂ of the transitions between bands is already over 1 at 0.3 eV, the lowest energy that is looked at, so no onset is given. A clear window, in which it stays under 1 just above the plasmon, is looked for only where the plasmon lies under 5 eV.", "At 633 nm, by axis, ε is 5.9 + 15i across c and −11 + 16i along c. Depending on the polarisation, it reflects 44% across c and 66% along c, a contrast of 22 points.", "Between 0.5 and 5 eV, a small sphere of it in water absorbs with its most prominent peak at 2.53 eV, where its cross-section for each volume is 23 μm² per μm³ and ε is −4.2 + 6.5i for the polarisation that absorbs most. By 5 eV that cross-section has risen further, to 44. The sphere's plasmon needs ε₁ near −3.5 and a small ε₂.", "From 1.55 eV to 3.18 eV, ε₁ is negative for one polarisation and positive for another, and that is the widest of several such stretches. But to count as hyperbolic it has to be larger in size than ε₂ in both, and no such range is 0.05 eV wide. Within that stretch it comes nearest at 2.55 eV, where ε is 6.8 + 13i across c and −3.7 + 6.6i along c."]}, "run_times": {"this_property": ["r²SCAN single point with independent-particle optics (6 atoms, 800 k-points, 80 bands, k·p interpolation between the k-points): 36 s on 4 vCPUs (AMD EPYC)."]}}